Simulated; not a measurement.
{"formula": "BaAu4Ge2", "space_group": "C2/m", "property": "Bader charges", "method": {"name": "r²SCAN, with Bader's analysis of the density", "program": "our DFT code", "known_error": "In our tests on over 100 crystals, our DFT code's and VASP's mean charges of an element differed by 0.01 e in the median, and by about 0.3 e at most, in perchlorates, where our DFT code's match a calculation with all the electrons."}, "notes": ["A Bader charge is not an oxidation state: in a salt it's usually smaller, and in an alloy it also counts how the atoms share the space.", "Our own script averages the atoms' charges, and gives any maximum of the density on a bond between two like atoms of a non-metal or metalloid to those atoms.", "Electrons between the atoms, as in an electride, count as an atom's unless the density has a maximum there.", "The values leave out spin–orbit coupling."], "structure": {"cell": {"a": 7.245, "b": 6.509, "c": 6.975, "beta": 105.48}, "sites": [["Ba", "2a", 0, 0, 0], ["Au", "8j", 0.1654, 0.2345, 0.662], ["Ge", "4i", 0.4616, 0, 0.7934]], "relaxed_in": "r²SCAN", "starting_structure": "a calculated one from the Alexandria database"}, "values": {"mean_charges_e": {"Ba": 1.38, "Au": -0.45, "Ge": 0.2}, "mean_basin_volumes_Å3": {"Ba": 24.3, "Au": 24.2, "Ge": 18.6}}, "ground_state": {"method": "r²SCAN", "program": "our DFT code", "energy_above_hull_meV_per_atom": 63, "magnetic_order": "none"}, "run_times": {"this_property": ["Our DFT code, r²SCAN single point with Bader charges (7 atoms, 600 k-points): 7 s on 16 vCPUs (AMD EPYC)."]}}